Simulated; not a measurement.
{"formula": "Sr2CuZn4Si3", "space_group": "P-4m2", "property": "orbital make-up of the electronic states", "method": {"name": "r²SCAN, with Löwdin's projections of the states", "program": "our DFT code", "known_error": "In our tests on 61 crystals, our DFT code and VASP agreed within 0.05 eV on a centre and 1 point on a share nine times in ten, but another choice of orbitals often changes a share by 10 to 60% of itself, and typically moves a centre by 0.1 eV, or by 0.3 for an early metal's d and 0.7 for a metal's p."}, "notes": ["Our DFT code projects the states on free atoms' orbitals, made orthogonal by Löwdin's method, and our own script averages over energy, so counts and shares are approximate.", "A shell's centre is the mean energy of the middle 80% of its filled states, over all its element's atoms, and its marks are the means around their 10% and 90% points. Its count includes its share of the bonds, so a formally empty shell has one too.", "In our tests against measurement (in arXiv:1505.05245 and arXiv:2007.11150), r²SCAN put the d states of Zn and Cd 1.6 to 3.2 eV too high.", "Energies are from the Fermi level, and states are counted down to −12 eV, or −17 for Zn 3d and Si 3p. A shell may have gaps between its marks, so its centre is a mean and needn't be a level. Weight in a distant band can pull a mark far out, and the centre too.", "Densities of states are of both spins, and are converged to about 5%, except beside narrow peaks and in dips. Those at the Fermi level are averaged over about 0.1 eV, so beside a steep edge they take in its tail.", "The rest of the states lies in shells that aren't named, such as most elements' outer s, or in no orbital, as between the atoms. Most metals' empty p shells aren't projected on, so their neighbours' counts and shares take in part of that weight.", "The empty d shell of Sr is projected on for the shares, and not for the counts.", "The d shell of Sr is wide enough to take in part of the neighbours' states, so its weight at the Fermi level can be too high."], "values": {"filled_shells": {"Cu 3d": {"electrons_per_atom": 9.8, "centre_eV": -2.91, "lower_mark_eV": -3.6, "upper_mark_eV": -2.2}, "Zn 3d": {"electrons_per_atom": 10.0, "centre_eV": -7.65, "lower_mark_eV": -8.0, "upper_mark_eV": -7.3}, "Si 3p": {"electrons_per_atom": 4.0, "centre_eV": -2.78, "lower_mark_eV": -6.2, "upper_mark_eV": -0.8}}, "states_at_the_fermi_level_per_eV_per_atom": 0.28, "mean_states_per_eV_per_atom_in_ranges_from_the_fermi_level": {"−1.5 to 0 eV": 0.35, "−0.3 to 0 eV": 0.37, "0 to 0.3 eV": 0.29, "0 to 1.5 eV": 0.21}, "shares_at_the_fermi_level_percent": {"Si 3p": 39, "Sr 4d": 26, "Cu 3d": 3, "Zn 3d": 2, "the rest": 30}, "states_at_the_fermi_level_per_eV_per_atom_of_its_element": {"Sr 4d": 0.36, "Cu 3d": 0.09, "Zn 3d": 0.013, "Si 3p": 0.36}}, "structure": {"cell": {"a": 4.201, "c": 10.588}, "sites": [["Sr", "2g", 0, 0.5, 0.2501], ["Cu", "1a", 0, 0, 0], ["Zn", "1c", 0.5, 0.5, 0.5], ["Zn", "1d", 0, 0, 0.5], ["Zn", "2g", 0, 0.5, 0.8714], ["Si", "1b", 0.5, 0.5, 0], ["Si", "2g", 0, 0.5, 0.6353]], "relaxed_in": "r²SCAN", "starting_structure": "a calculated one from the Alexandria database"}, "ground_state": {"method": "r²SCAN", "program": "our DFT code", "energy_above_hull_meV_per_atom": 69, "magnetic_order": "none"}, "notes_on_the_results": {"notes": ["Within 1.5 eV of the Fermi level the density of states, per eV and atom and averaged over about 0.1 eV, is highest (0.47) at the lower end of that range. Within 1.5 eV of the Fermi level it is lowest (0.12) at +0.85 eV."]}, "run_times": {"this_property": ["Our DFT code, r²SCAN single point with density of states, 2 runs (10 atoms, 324 k-points, 1,792-point k-mesh for the density of states): 25 to 30 s each on 16 vCPUs (AMD EPYC).", "Of these, the runs added for the analysis of the shells (methods run: r²SCAN) used 8.0 vCPU-minutes.", "Of these, the runs added for the analysis of the Fermi level (methods run: r²SCAN) used 6.7 vCPU-minutes.", "A calculation may also rest on runs that weren't added for it."]}}